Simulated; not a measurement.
{"formula": "CdSe", "space_group": "P6_3/m", "property": "spin–orbit splittings at the band edges", "method": {"name": "r²SCAN with spin–orbit coupling", "program": "dft", "known_error": "In our tests on 11 semiconductors with no atom heavier than tellurium, r²SCAN's split-off energies were typically 5% under the measured ones (in Carrier and Wei, arXiv:cond-mat/0403409), while its gaps are usually too narrow, and its spin splittings have had only one test against measurement (Sakano et al., arXiv:1205.3005)."}, "notes": ["The bands, and so the gap, were made self-consistent with spin–orbit coupling, with no atom moved.", "The crystal has an inversion, which with time reversal keeps every level twofold, so no band's spins are split.", "The remaining notes are on the crystal's structure and ground state.", "The gap in r²SCAN+rVV10 is typically 20 to 30% too narrow, by our tests."], "caution": "The crystal's structure or ground state is in some doubt; see the notes after the results.", "structure": {"cell": {"a": 10.439, "c": 4.421}, "sites": [["Cd", "6h", 0.0764, 0.4142, 0.25], ["Se", "6h", 0.0858, 0.6795, 0.25]], "relaxed_in": "r²SCAN+rVV10", "starting_structure": "a calculated one from the Alexandria database"}, "values": {"r²SCAN_gap_without_the_coupling_eV": 1.36, "r²SCAN_gap_with_the_coupling_eV": 1.29, "valence_top_at": "Γ", "conduction_bottom_at": "Γ", "valence_split_off_energy_eV": 0.32, "valence_spin_splitting_meV": 0, "valence_spin_splitting_coefficient_α_eV_Å": 0, "conduction_spin_splitting_meV": 0, "conduction_spin_splitting_coefficient_α_eV_Å": 0}, "measured": ["Measured on CdSe (hexagonal, P63mc): band gap 1.7 eV.", "Measured on CdSe (phase not stated): band gap 1.7 eV (bulk macrocrystals).", "Measured on CdSe (P63mc): band gap 1.7 eV (bulk)."], "ground_state": {"method": "r²SCAN+rVV10", "program": "dft", "energy_above_hull_meV_per_atom": 130, "magnetic_order": "none"}, "notes_on_the_results": {"notes": ["Without the coupling, the valence edge at Γ has three levels within 219 meV. With it, the second pair of levels there lies 185 meV lower than the first, and the third 450 meV lower. That fits one threefold level which the crystal field has split, with a split-off energy of 319 meV, though the levels' orbitals weren't examined.", "Without the coupling, the conduction edge isn't a threefold level that lies clear of the other bands, so it gets no split-off energy.", "The remaining notes are on the crystal's structure and ground state.", "The crystal lies 130 meV per atom above another structure of this formula, a measured one (COD 9016056) in space group P6_3mc."]}, "run_times": {"this_property": ["r²SCAN single point, 2 runs (12 atoms): 11 s (45 k-points) and 11 s (144 k-points) on 4 vCPUs (AMD EPYC).", "r²SCAN single point with band energies, 2 runs (12 atoms, 45 k-points): 7 s (bands at 3 k-points) and 13 s (bands at 36 k-points) on 4 vCPUs (AMD EPYC).", "r²SCAN+SOC single point with band energies (12 atoms, 45 k-points, with a search for the band edges over many further k-points): 23 s on 16 vCPUs (AMD EPYC).", "Together these used 8.9 vCPU-minutes."]}}